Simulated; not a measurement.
{"formula": "ZrS2", "space_group": "R-3m", "property": "point defect", "of": {"defect": "Zr vacancy"}, "method": {"name": "r²SCAN+rVV10 supercell at one k-point, searched from several starting structures in PBEsol, corrected for its size, and set against HSE06's band edges", "program": "VASP 6.6.1, with our DFT code for the band edges and the permittivity, and pydefect 0.10.1 for the correction"}, "notes": ["Charges from +2 to −4 were calculated, in a supercell of 48 atoms whose images lie 9.7 Å apart. There, at one mean-value k-point, away from Γ, VASP relaxed 58 defect structures with PBEsol, and then, with r²SCAN+rVV10, the best at each charge that the defect held. A relaxation stops, often at its first step in the second functional, once it is predicted to gain under 4 meV more in the first or 8 meV in the second, and that gain is counted. One that runs out of steps may have up to 50 meV left. The size correction (after Kumagai and Oba) uses a static permittivity of 6 to 43 by axis.", "The remaining notes are on the crystal's structure and ground state.", "The gap in r²SCAN+rVV10 is typically 20 to 30% too narrow, by our tests."], "caution": "Some of these results are doubtful; see the notes after them.", "structure": {"cell": {"a": 3.676, "c": 35.553}, "sites": [["Zr", "6c", 0, 0, 0.0824], ["S", "6c", 0, 0, 0.2104], ["S", "6c", 0, 0, 0.3752]], "relaxed_in": "r²SCAN+rVV10", "starting_structure": "a calculated one from the Alexandria database"}, "values": {"host_band_gap_eV": 1.63, "stable_charges": null, "transition_levels": [{"charges": "+2/+1", "above_valence_band_eV": null, "below_conduction_band_eV": null}, {"charges": "+1/0", "above_valence_band_eV": null, "below_conduction_band_eV": null}, {"charges": "0/-2", "above_valence_band_eV": 1.15, "below_conduction_band_eV": 0.48}, {"charges": "-2/-4", "above_valence_band_eV": 1.43, "below_conduction_band_eV": 0.2}], "formation_energy_with_fermi_level_at_valence_band_top_eV": {"+2": null, "+1": null, "0": 3.36, "-1": 4.84, "-2": 5.67, "-3": 7.7, "-4": 8.53}, "formation_energy_with_fermi_level_in_mid_gap_eV": 3.36, "growth_for_these_energies": {"favours_the_defect": "most", "chemical_potentials_from_elements_at_0_K_eV": {"Zr": -4.62}, "in_equilibrium_with": ["solid ZrS₃ from the Materials Project"]}, "opposite_growth": {"chemical_potentials_from_elements_at_0_K_eV": {"Zr": -2.84}, "in_equilibrium_with": ["solid Zr₅S₈ (structure by analogy)"], "adds_to_formation_energy_eV": 1.78}, "unpaired_electrons": {"+2": 0, "+1": 1, "0": 0, "-2": 0, "-4": 0}}, "ground_state": {"method": "r²SCAN+rVV10", "program": "our DFT code", "energy_above_hull_meV_per_atom": 0, "magnetic_order": "none"}, "notes_on_the_results": {"notes": ["Aligned by the mean electrostatic potential, HSE06's valence-band top lies 0.31 eV below r²SCAN+rVV10's, and its conduction-band bottom 0.19 eV above r²SCAN+rVV10's, whose gap is 1.13 eV with the supercell's settings. Unless it is said below, a deep level stays put while those edges move, so its depth changes by that edge's shift.", "The level (0/−2) takes more than one electron at once (negative U), and there the charge −1 lies 0.33 eV higher. The level (−2/−4) takes more than one electron at once (negative U), and there the charge −3 lies 0.61 eV higher. It isn't clear whether one of its orbitals shifts with a band edge from r²SCAN to HSE06, which leaves its level (+2/+1) unsettled.", "At a charge of −4, its 6 nearest S (at first 2.57 Å away) move about 0.15 Å outwards. At a charge of −2, its 6 nearest S (at first 2.57 Å away) move by up to 0.3 Å outwards and 0.7 Å inwards, and two S have formed a bond of 2.10 Å. At a charge of 0, its 6 nearest S (at first 2.57 Å away) move by up to 0.4 Å outwards and 0.7 Å inwards, and 4 atoms have between them formed 2 S–S bonds of 2.11 Å. At a charge of +1, with one unpaired electron and 52% of the atoms' spin on six S, its 6 nearest S (at first 2.57 Å away) move by up to 0.5 Å outwards and 0.7 Å inwards, and 4 atoms have between them formed 2 S–S bonds of 2.08 Å. At a charge of +2, one S atom nearby moves 1.5 Å towards the site, and then has 1 S at 2.10 Å, while 2 other S atoms move 1.1 to 1.2 Å away from the site, and 6 atoms have between them formed 3 S–S bonds of 2.08 to 2.11 Å.", "At a charge of −2 or above, the vacancy's holes can bond the anions around it in many ways. So further starting structures brought those anions together, or moved one towards the empty site. The most promising new structures, if any, were also relaxed in r²SCAN+rVV10, and count where it finds them clearly lower. A still lower one isn't ruled out. That near the conduction-band bottom, and at so high a charge, (−2/−4) may not lie in the gap at all, given the error of the correction for the cell's size. Not every starting structure settled in the search for a distortion that traps a hole at a charge of −4, so a lower state at a charge of −3 may have been missed.", "Where this defect's charge is +2, an atom has left its site, or a carrier lies some way off, so the defect has no clear centre. The size correction's point charge is then put at whichever of several places, among the defect's parts, makes the correction largest. One point charge describes so extended a defect only roughly, so that energy and its levels are less sure.", "These numbers aren't settled, and are only for information. With the Fermi level at the valence-band top, the formation energy came out at 3.01 eV at a charge of +1.", "The size correction reaches 1.8 eV, so the energy at a charge of −4 is less sure. Only the nearest neighbours are listed, so longer bonds may be left out.", "At one or more charges, the potentials at the distant atoms, on which the correction for the supercell's size is aligned, disagree among themselves. So that correction is unusually uncertain there, and the values that it's likeliest to spoil aren't given.", "At some charges this defect may be lower with a carrier that traps itself beside it, since such a trap wasn't sought at every charge. So the values that this is likeliest to change aren't given, and the others are for the structures that were found."], "on_the_method": {"known_error": "This sort of defect wasn't checked systematically, but donors' levels deeper than 0.1 eV were 0.4 eV from measured ones on average, and anion vacancies' 0.6 eV; formation energies were 0.5 eV off for Schottky and Frenkel pairs, nearly all in halides, and a like calculation of neutral oxygen vacancies was 0.8 eV off."}}, "run_times": {"this_property": ["Our DFT code, r²SCAN single point, 2 runs (6 atoms): 6 s (100 k-points) and 7 s (338 k-points) on 4 vCPUs (AMD EPYC).", "Our DFT code, r²SCAN single point with band energies, 3 runs (6 atoms, 100 k-points): from 5 s (bands at 8 k-points) to 9 s (bands at 61 k-points) on 4 vCPUs (AMD EPYC), summing to 20 s.", "Our DFT code, HSE06 single point with band energies, 2 runs (6 atoms, 121 k-points): 61 s (bands at 1 k-point) and 64 s (bands at 2 k-points) on 16 vCPUs (Intel Xeon).", "Our DFT code, r²SCAN single point with band energies (6 atoms, 128 k-points, bands at 4 k-points): 9 s on 4 vCPUs (Intel Xeon).", "Our DFT code, r²SCAN DFPT Γ-point phonons, permittivity and Born charges with their ground state (6 atoms, 121 k-points, 392-point k-mesh for the density and further k-points of its own for the field's response): 33 s on 16 vCPUs (Intel Xeon).", "pydefect, finite-size charge corrections, 51 runs: 2 to 3 s each on 4 vCPUs, summing to 1.9 min.", "Its runs, timed or not, include those on the perfect crystal, and any on an element, but not those behind its hull of competing phases."]}}